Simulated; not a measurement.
{"formula": "Pt2Ga3", "space_group": "P-3m1", "property": "orbital make-up of the electronic states", "method": {"name": "r²SCAN, with Löwdin's projections of the states", "program": "our DFT code", "known_error": "In our tests on 61 crystals, our DFT code and VASP agreed within 0.05 eV on a centre and 1 point on a share nine times in ten, but another choice of orbitals often changes a share by 10 to 60% of itself, and typically moves a centre by 0.1 eV, or by 0.3 for an early metal's d and 0.7 for a metal's p."}, "notes": ["Our DFT code projects the states on free atoms' orbitals, made orthogonal by Löwdin's method, and our own script averages over energy, so counts and shares are approximate.", "A shell's centre is the mean energy of the middle 80% of its filled states, over all its element's atoms, and its marks are the means around their 10% and 90% points. Its count includes its share of the bonds, so a formally empty shell has one too.", "Energies are from the Fermi level, and states are counted down to −12 eV, or −17 for Ga 4s and Ga 4p. A shell may have gaps between its marks, so its centre is a mean and needn't be a level. Weight in a distant band can pull a mark far out, and the centre too.", "Densities of states are of both spins, and are converged to about 5%, except beside narrow peaks and in dips. Those at the Fermi level are averaged over about 0.1 eV, so beside a steep edge they take in its tail.", "The rest of the states lies in shells that aren't named, such as most elements' outer s, or in no orbital, as between the atoms. Most metals' empty p shells aren't projected on, so their neighbours' counts and shares take in part of that weight.", "These states are calculated without spin–orbit coupling, which would split Pt 5d."], "structure": {"cell": {"a": 4.242, "c": 5.249}, "sites": [["Pt", "2d", "1/3", "2/3", 0.1656], ["Ga", "1a", 0, 0, 0], ["Ga", "2d", "1/3", "2/3", 0.6432]], "relaxed_in": "r²SCAN", "starting_structure": "a measured one from the Crystallography Open Database"}, "values": {"filled_shells": {"Pt 5d": {"electrons_per_atom": 9.0, "centre_eV": -4.09, "lower_mark_eV": -6.4, "upper_mark_eV": -2.2}, "Ga 4s": {"electrons_per_atom": 1.1, "centre_eV": -7.33, "lower_mark_eV": -10.3, "upper_mark_eV": -1.9}, "Ga 4p": {"electrons_per_atom": 2.1, "centre_eV": -4.47, "lower_mark_eV": -8.9, "upper_mark_eV": -1.0}}, "states_at_the_fermi_level_per_eV_per_atom": 0.25, "mean_states_per_eV_per_atom_in_ranges_from_the_fermi_level": {"−1.5 to 0 eV": 0.33, "−0.3 to 0 eV": 0.25, "0 to 0.3 eV": 0.18, "0 to 1.5 eV": 0.21}, "shares_at_the_fermi_level_percent": {"Ga 4p": 35, "Ga 4s": 32, "Pt 5d": 26, "the rest": 7}, "states_at_the_fermi_level_per_eV_per_atom_of_its_element": {"Pt 5d": 0.16, "Ga 4s": 0.13, "Ga 4p": 0.15}}, "ground_state": {"method": "r²SCAN", "program": "our DFT code", "energy_above_hull_meV_per_atom": 20, "magnetic_order": "none"}, "notes_on_the_results": {"notes": ["Within 1.5 eV of the Fermi level the density of states, per eV and atom and averaged over about 0.1 eV, is highest (0.48) at the lower end of that range. Within 1.5 eV of the Fermi level it is lowest (0.16) at +0.25 eV."]}, "run_times": {"this_property": ["Our DFT code, r²SCAN single point with density of states (5 atoms, 700 k-points, 4,212-point k-mesh for the density of states): 42 s on 4 vCPUs (AMD EPYC)."]}}